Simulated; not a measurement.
{"formula": "IrCuAl2", "space_group": "Cmme", "property": "relaxed structure and formation energy", "method": {"name": "r²SCAN", "program": "our DFT code", "known_error": "On alloys and other crystals with few anions or none in our tests, it missed measured formation enthalpies by 0.05 eV per atom and volumes by 1.5% on average."}, "notes": ["A learned potential took the relaxation's first steps, and DFT finished it. No distortion of lower symmetry was looked for, except any that an order of spins or orbitals brings, so the crystal may be unstable against one.", "The values with spin–orbit coupling rest on a further run, with no atom moved. All the others leave it out. In our tests on six compounds, our DFT code and VASP differed by 0.01 eV per atom on average in the coupling's effect on the formation energy.", "The hull is built from a list of measured and predicted phases of these elements, in the same method. Most of those were relaxed by a learned potential and then loosely by DFT, which in a few left the potential's cell as it was.", "In our tests the cohesive energies of 22 transition metals missed by 0.4 eV per atom on average, and a compound carries its elements' errors in proportion.", "The states at the Fermi level are averaged over about 0.1 eV.", "A label such as Al1 counts that element's sites, in the structure's order.", "The formation energy is relative to fcc Ir, fcc Cu and fcc Al.", "Our list of phases has no other structure of this formula, so none was compared."], "structure": {"cell": {"a": 5.071, "b": 8.055, "c": 5.204}, "sites": [["Ir", "4g", 0, 0.25, 0.3195], ["Cu", "4a", 0.25, 0, 0], ["Al", "4b", 0.25, 0, 0.5], ["Al", "4g", 0, 0.25, 0.8279]], "relaxed_in": "r²SCAN", "before_relaxation": {"source": "a calculated one from the Materials Project", "space_group": "Cmme", "cell": {"a": 5.07, "b": 8.056, "c": 5.203}, "sites": [["Ir", "4g", 0, 0.25, 0.3196], ["Cu", "4a", 0.25, 0, 0], ["Al", "4b", 0.25, 0, 0.5], ["Al", "4g", 0, 0.25, 0.8281]]}}, "values": {"formation_energy_eV_per_atom": -0.723, "energy_above_hull_meV_per_atom": 0, "cohesive_energy_eV_per_atom": 5.27, "band_gap_eV": 0.0, "states_at_fermi_level_per_eV_per_atom": 0.08, "unenhanced_sommerfeld_coefficient_mJ_per_K2_per_mol_of_atoms": 0.19, "density_g_per_cm3": 9.68, "volume_Å3_per_atom": 13.29, "magnetic_order": "none", "formation_energy_with_spin_orbit_eV_per_atom": -0.708, "band_gap_with_spin_orbit_eV": 0.0, "states_at_fermi_level_with_spin_orbit_per_eV_per_atom": 0.08, "dimensions_of_bonding": 3, "is_polar": false, "nearest_neighbours_Å": {"Al–Al": 2.54, "Cu–Al": 2.54, "Cu–Cu": 2.54, "Ir–Al": 2.56}, "neighbours": {"Ir": "8 Al (5 at 2.56 and 3 at 2.65 Å) and 4 Cu at 2.90 Å", "Cu": "2 Cu at 2.54 Å, 6 Al (4 at 2.54 and 2 at 2.60 Å) and 4 Ir at 2.90 Å [distorted cuboctahedron]", "Al1": "6 Al (2 at 2.54 and 4 at 2.93 Å), 4 Ir at 2.56 Å and 2 Cu at 2.60 Å [distorted cuboctahedron]", "Al2": "4 Cu at 2.54 Å, 4 Ir (1 at 2.56 and 3 at 2.65 Å) and 4 Al at 2.93 Å"}, "shortest_distances_of_other_pairs_Å": {"Ir–Ir": 3.16}, "lowest_mixture_of_other_formulas": [{"formula": "Ir2CuAl4", "space_group": "R-3m", "share_of_atoms": 0.625, "formation_energy_eV_per_atom": -0.771, "structure_is_from": "Alexandria"}, {"formula": "Cu9Al4", "space_group": "P-43m", "share_of_atoms": 0.232, "formation_energy_eV_per_atom": -0.23, "structure_is_from": "the Materials Project"}, {"formula": "IrAl", "space_group": "Pm-3m", "share_of_atoms": 0.143, "formation_energy_eV_per_atom": -1.037, "structure_is_from": "the Materials Project"}], "energy_above_that_mixture_meV_per_atom": -40}, "notes_on_the_results": {"notes": ["The relaxed crystal is itself among the listed phases, one from the Materials Project, and the Materials Project or the COD lists a sample in its space group.", "No lower state came from starting with parallel spins.", "Its electrons could fill whole bands, but these overlap the next by at least 1.17 eV."]}, "run_times": {"relaxation_and_ground_state": ["Our DFT code, r²SCAN single point, 5 runs (8 atoms): from 5 s (300 k-points, light settings) to 27 s (300 k-points, spin-polarised, light settings) on 4 vCPUs (AMD EPYC), summing to 62 s.", "Our DFT code, r²SCAN relaxation (8 atoms, 384 k-points, 6 steps): 19 s on 16 vCPUs (AMD EPYC).", "Our DFT code, r²SCAN single point with band energies (8 atoms, 448 k-points, bands at 332 k-points): 10 s on 16 vCPUs (AMD EPYC).", "Our DFT code, r²SCAN single point with density of states (8 atoms, 180 k-points, 1,440-point k-mesh for the density of states): 11 s on 4 vCPUs (AMD EPYC).", "Our DFT code, r²SCAN+SOC single point with density of states (8 atoms, 180 k-points, 1,440-point k-mesh for the density of states): 30 s on 16 vCPUs (AMD EPYC).", "Together these used 21 vCPU-minutes."]}}